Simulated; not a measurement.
{"formula": "K3NpF6", "space_group": "P2_1/c", "property": "magnetic ground state among collinear orders", "method": {"name": "r²SCAN", "program": "dft", "known_error": "On compounds of Ce, Yb and the actinides in our tests, it told rightly whether a magnet has a net moment or is an antiferromagnet in 29 of 41, and gave moments to 30 of 43 that have no magnetic order."}, "notes": ["The moments are spins alone, and a site's is that within a sphere whose radius is about 0.4 of its atom's shortest bond.", "The values with spin–orbit coupling rest on a further run, with no atom moved and the spins started along c. All the others leave it out. A small change in an actinide's spin doesn't show that the coupling matters little.", "A partly filled 5f shell has several states in r²SCAN, and a calculation can end in one that is up to 0.1 eV per atom above the lowest, with another gap and another ranking of the magnetic orders.", "The moments on neptunium are the spins alone, without the orbital moment, which opposes the spin and is usually as large or larger. The real moments on neptunium, and their order, may be quite different, or they may vanish.", "r²SCAN puts the filled 5f levels of neptunium too high and the empty ones too low, so the real gap may be much wider than r²SCAN's, as it was by 1.5 to 2 eV in our tests of three dioxides.", "With spin–orbit coupling a gap in r²SCAN is usually too narrow, so it needn't be nearer the real one than the gap without."], "caution": "Some of these results are doubtful; see the notes after them.", "values": {"magnetic_order": "ferromagnetic", "kind_of_order_is_decided_in_this_method": false, "net_moment_μB_per_formula_unit": 4.0, "magnetisation_T": 0.24, "site_moments_μB": {"Np": 3.42}, "with_spin_orbit": {"sizes_of_spin_moments_μB": {"Np": 3.3}, "net_spin_moment_μB_per_formula_unit": 3.88}, "without_it_on_the_same_k_points": {"sizes_of_spin_moments_μB": {"Np": 3.42}, "net_spin_moment_μB_per_formula_unit": 4.0}, "list_of_orders": [{"order": "spins opposed in none of the Np–Np pairs at 6.39 Å, all at 6.42 Å and none at 6.66 Å", "energy_meV_per_magnetic_atom": -0.2}, {"order": "spins opposed in half of the Np–Np pairs at 6.39 Å, all at 6.42 Å and all at 6.66 Å", "energy_meV_per_magnetic_atom": -0.2}, {"order": "spins opposed in half of the Np–Np pairs at 6.39 Å, all at 6.42 Å and none at 6.66 Å", "energy_meV_per_magnetic_atom": -0.2}, {"order": "spins opposed in half of the Np–Np pairs at 6.39 Å, none at 6.42 Å and none at 6.66 Å", "energy_meV_per_magnetic_atom": 0.0}, {"order": "parallel spins", "energy_meV_per_magnetic_atom": 0}, {"order": "spins opposed in all of the Np–Np pairs at 6.39 Å, none at 6.42 Å and none at 6.66 Å", "energy_meV_per_magnetic_atom": 0.0}]}, "structure": {"cell": {"a": 6.417, "b": 6.663, "c": 10.907, "beta": 122.76}, "sites": [["K", "2a", 0, 0, 0], ["K", "4e", 0.2109, 0.0577, 0.7388], ["Np", "2d", 0.5, 0, 0.5], ["F", "4e", 0.1543, 0.1835, 0.4412], ["F", "4e", 0.2297, 0.7293, 0.4117], ["F", "4e", 0.4011, 0.0737, 0.2667]], "relaxed_in": "r²SCAN", "starting_structure": "a calculated one from the Alexandria database"}, "ground_state": {"method": "r²SCAN", "program": "dft", "energy_above_hull_meV_per_atom": 44}, "notes_on_the_results": {"notes": ["By their coarse meshes of k-points, the list's energies can be several meV off.", "The lowest orders that were compared lie within 1 meV per magnetic atom of each other, so in this method the crystal would order only below about 10 K, if at all, unless other pairs of spins couple more strongly.", "The magnetic order is undecided, since the lowest states are too close to rank with confidence. One of them has opposed spins and no net moment, and the values are for another.", "This is the lowest state found from eight collinear starts. The list's distances and energies, per Np, are from rougher runs with fewer k-points, on the structure relaxed from parallel spins. With the full k-points, and relaxed only where that promised a gain, the best other state lies within 0.1 meV per Np of it. The gap depends on the order: in r²SCAN and on the same k-points, another state, with opposed spins and no net moment, has a gap that is 0.06 eV wider. The list leaves out further states, from 0.0 up."]}}